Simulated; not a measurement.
{"formula": "Ni7Rh2Cu2", "space_group": "P-1", "property": "magnetocrystalline anisotropy and orbital moments", "method": {"name": "r²SCAN with spin–orbit coupling, in the projected form, by second variation, summed by tetrahedra, without the spins' canting", "program": "dft", "known_error": "On 20 ferromagnetic metals in our tests, given their measured structures and orders, it had the measured easy direction for 16 and the anisotropy constant within a factor of two for 10, but another order can reverse its sign. r²SCAN has no unique form for spins that can tilt. On 60 random magnets with small cells, in the DFT code but with smearing, older PAW data and coarser k-meshes, the spin–orbit part in its multicollinear form, which we trust less, differed from the projected form's by a median of 21%, and had the other sign for 6."}, "notes": ["The anisotropy field is 2K/M, the magnetic hardness is √(K/μ₀M²), and the bound on the energy product is for a coercivity as large as that field.", "The anisotropy is for 0 K, and includes the dipolar energy. We haven't tested the orbital moments against measurements.", "An element's sites are numbered as they come in the structure.", "The remaining notes are on the crystal's structure and ground state.", "r²SCAN can give a metal moments that are too large, or that the real one lacks, and can choose the wrong order."], "caution": "The crystal's structure or ground state is in some doubt; see the notes after the results.", "structure": {"cell": {"a": 4.363, "b": 5.643, "c": 5.665, "alpha": 107.58, "beta": 97.09, "gamma": 104.81}, "sites": [["Ni", "1a", 0, 0, 0], ["Ni", "2i", 0.1816, 0.7357, 0.6423], ["Ni", "2i", 0.2736, 0.0853, 0.4563], ["Ni", "2i", 0.4582, 0.8276, 0.0951], ["Rh", "2i", 0.3638, 0.4513, 0.2707], ["Cu", "2i", 0.0849, 0.3564, 0.8133]], "relaxed_in": "r²SCAN", "starting_structure": "a calculated one from the Alexandria database"}, "values": {"anisotropy_constant_MJ_per_m3": 0.21, "anisotropy_energy_meV_per_magnetic_atom": 0.018, "easy_axis": "[−0.08 1 0.51]", "hard_axis": "[1 0.33 0.04]", "direction_is_clear_of_the_k_point_error": true, "anisotropy_field_T": 0.83, "magnetic_hardness_parameter": 0.81, "bound_on_the_energy_product_kJ_per_m3": 81, "spin_magnetisation_T": 0.64, "orbital_moments_μB": {"spins along [−0.08 1 0.51]": {"Ni1": 0.062, "Ni2": 0.058, "Ni3": 0.056, "Ni4": 0.061, "Rh": 0.059, "Cu": 0.002}, "spins along [0.33 −0.14 1]": {"Ni1": 0.053, "Ni2": 0.054, "Ni3": 0.055, "Ni4": 0.06, "Rh": 0.06, "Cu": 0.003}}}, "ground_state": {"method": "r²SCAN", "program": "dft", "energy_above_hull_meV_per_atom": 38, "magnetic_order": "ferromagnetic"}, "notes_on_the_results": {"notes": ["Spin–orbit coupling is added to the collinear state by second variation. In r²SCAN the spin moments within atomic spheres are Ni1 0.84, Ni2 0.86, Ni3 0.81, Ni4 0.84, Rh 0.72, Cu 0.07 μB. The magnetic atoms are taken to be those of Ni1, Ni2, Ni3, Ni4 and Rh.", "The easiest direction is [−0.08 1 0.51]. Spins along [0.33 −0.14 1] cost 0.0184 meV per magnetic atom more, and along [1 0.33 0.04], the hardest, 0.0612. The barrier between the first two is K = 0.212 MJ/m³, to within about 0.034 from the k-points and how they are summed.", "In meV per magnetic atom, the energy along [0.33 −0.14 1] less that along [−0.08 1 0.51] is made of +0.0125 from spin–orbit coupling in second variation with smearing, +0.0058 from removing the smearing and +0.0001 from the dipolar fields between the atoms (without a sample's shape). Half the change in each element's spin–orbit energy is Ni −0.0150, Rh +0.0236, Cu +0.0024. That splits what two elements cause together equally between them, and would add up to the first part if second order were exact.", "Orbital moments are means over a site's atoms, projected on orthogonalised (Löwdin) atomic orbitals, in second variation, and positive where parallel to the atom's spin.", "The dipolar part is summed over the spin density of the run without spin–orbit coupling. It leaves out each atom's field on itself, taking an atom to be all the points that lie nearest to it.", "In its projected form, r²SCAN sees the spin density only along the direction that is being tested, so a tilt of the spins away from that direction has no exchange field. Symmetry lets the spins cant when they lie along some of these directions. The projected form leaves out the energy of that canting, which can exceed the whole anisotropy, and reverse its sign.", "The finest k-mesh has 9,720 points. The directions' energies are summed on it by tetrahedra, which have no smearing but converge more slowly with the k-mesh. The density, the spin and orbital moments and the elements' shares have a Gaussian smearing of 0.1 eV. The PAW data and the cutoff, of 528 eV, are the defaults of the DFT code.", "The remaining notes are on the crystal's structure and ground state.", "The ground state leaves out spin–orbit coupling, which is strong on Rh, and can change or remove the moments, and with them the order and any gap."]}, "run_times": {"this_property": ["r²SCAN single point (11 atoms, 360 k-points, spin-polarised): 28 s on 16 vCPUs (Intel Xeon).", "NumPy and SciPy, dipolar sum over the spin density: 3 s on 16 vCPUs (Intel Xeon).", "r²SCAN single point with force-theorem magnetic anisotropy, continued from the converged state, 2 runs (11 atoms, 360 k-points, spin-polarised): 6.6 min (2,880-point k-mesh for the non-self-consistent bands) and 15 min (9,720-point k-mesh for the non-self-consistent bands) on 16 vCPUs (Intel Xeon).", "Together these used 5.9 vCPU-hours."]}}